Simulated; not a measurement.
{"formula": "C16H11ClOSe", "space_group": "P-1", "property": "electric field gradients and quadrupole couplings", "method": {"name": "r²SCAN+rVV10", "program": "dft", "known_error": "In our tests on 74 crystals, 83 quadrupole couplings of various elements lay typically 10% from the measured ones, and within 25% four times in five, though small ones can be far off."}, "notes": ["The gradients are for atoms at rest. Vzz is the tensor's principal value of largest size. A coupling is the size of eQVzz/h, for the isotope's tabulated quadrupole moment Q (Stone, IAEA, INDC(NDS)-0833, 2021). A site's number counts its element's sites in the structure's order.", "Our tests had no ²H. Where water or a CH₃, NH₃ or NH₄ group turns, a measured coupling is an average, and can be far smaller.", "The remaining notes are on the crystal's structure and ground state.", "In a crystal of molecules, the gap in r²SCAN+rVV10 was typically 35 to 45% narrower than by G₀W₀ in our tests."], "values": {"sites": {"C1": {"Vzz_1e21_V_per_m2": 3.24, "asymmetry": 0.24}, "C2": {"Vzz_1e21_V_per_m2": 2.8, "asymmetry": 0.02}, "C3": {"Vzz_1e21_V_per_m2": 2.52, "asymmetry": 0.22}, "C4": {"Vzz_1e21_V_per_m2": -2.22, "asymmetry": 0.56}, "C5": {"Vzz_1e21_V_per_m2": 2.6, "asymmetry": 0.33}, "C6": {"Vzz_1e21_V_per_m2": 3.04, "asymmetry": 0.24}, "C7": {"Vzz_1e21_V_per_m2": 2.61, "asymmetry": 0.23}, "C8": {"Vzz_1e21_V_per_m2": 2.96, "asymmetry": 0.14}, "C9": {"Vzz_1e21_V_per_m2": -3.68, "asymmetry": 0.69}, "C10": {"Vzz_1e21_V_per_m2": 2.78, "asymmetry": 0.21}, "C11": {"Vzz_1e21_V_per_m2": 3.19, "asymmetry": 0.24}, "C12": {"Vzz_1e21_V_per_m2": -2.42, "asymmetry": 0.15}, "C13": {"Vzz_1e21_V_per_m2": 2.56, "asymmetry": 0.23}, "C14": {"Vzz_1e21_V_per_m2": 3.05, "asymmetry": 0.18}, "C15": {"Vzz_1e21_V_per_m2": 2.39, "asymmetry": 0.38}, "C16": {"Vzz_1e21_V_per_m2": 3.0, "asymmetry": 0.19}, "H1": {"Vzz_1e21_V_per_m2": 2.84, "asymmetry": 0.04, "isotope": "2H", "quadrupole_coupling_size_MHz": 0.196, "highest_NQR_line_MHz": 0.149}, "H2": {"Vzz_1e21_V_per_m2": 2.85, "asymmetry": 0.08, "isotope": "2H", "quadrupole_coupling_size_MHz": 0.197, "highest_NQR_line_MHz": 0.151}, "H3": {"Vzz_1e21_V_per_m2": 2.91, "asymmetry": 0.07, "isotope": "2H", "quadrupole_coupling_size_MHz": 0.201, "highest_NQR_line_MHz": 0.154}, "H4": {"Vzz_1e21_V_per_m2": 2.88, "asymmetry": 0.06, "isotope": "2H", "quadrupole_coupling_size_MHz": 0.199, "highest_NQR_line_MHz": 0.152}, "H5": {"Vzz_1e21_V_per_m2": 2.86, "asymmetry": 0.08, "isotope": "2H", "quadrupole_coupling_size_MHz": 0.198, "highest_NQR_line_MHz": 0.152}, "H6": {"Vzz_1e21_V_per_m2": 2.85, "asymmetry": 0.04, "isotope": "2H", "quadrupole_coupling_size_MHz": 0.197, "highest_NQR_line_MHz": 0.15}, "H7": {"Vzz_1e21_V_per_m2": 2.88, "asymmetry": 0.05, "isotope": "2H", "quadrupole_coupling_size_MHz": 0.199, "highest_NQR_line_MHz": 0.152}, "H8": {"Vzz_1e21_V_per_m2": 2.84, "asymmetry": 0.06, "isotope": "2H", "quadrupole_coupling_size_MHz": 0.196, "highest_NQR_line_MHz": 0.15}, "H9": {"Vzz_1e21_V_per_m2": 2.88, "asymmetry": 0.04, "isotope": "2H", "quadrupole_coupling_size_MHz": 0.199, "highest_NQR_line_MHz": 0.151}, "H10": {"Vzz_1e21_V_per_m2": 2.91, "asymmetry": 0.08, "isotope": "2H", "quadrupole_coupling_size_MHz": 0.201, "highest_NQR_line_MHz": 0.155}, "H11": {"Vzz_1e21_V_per_m2": 2.89, "asymmetry": 0.06, "isotope": "2H", "quadrupole_coupling_size_MHz": 0.2, "highest_NQR_line_MHz": 0.153}, "O": {"Vzz_1e21_V_per_m2": 19.5, "asymmetry": 0.11, "isotope": "17O", "quadrupole_coupling_size_MHz": 12.1, "highest_NQR_line_MHz": 3.61}, "Se": {"Vzz_1e21_V_per_m2": -33.2, "asymmetry": 0.26}, "Cl": {"Vzz_1e21_V_per_m2": 34.3, "asymmetry": 0.13, "Vzz_axis": "towards a neighbouring C", "isotope": "35Cl", "quadrupole_coupling_size_MHz": 67.8, "highest_NQR_line_MHz": 34.0}}}, "structure": {"cell": {"a": 7.537, "b": 9.158, "c": 9.809, "alpha": 84.48, "beta": 73.27, "gamma": 82.97}, "sites": [["C", "2i", 0.0485, 0.2839, 0.4293], ["C", "2i", 0.0742, 0.8991, 0.6704], ["C", "2i", 0.0946, 0.0135, 0.3072], ["C", "2i", 0.0949, 0.7638, 0.6115], ["C", "2i", 0.1781, 0.2931, 0.8847], ["C", "2i", 0.1903, 0.3418, 1.0094], ["C", "2i", 0.2179, 0.1973, 0.4077], ["C", "2i", 0.2183, 0.385, 0.758], ["C", "2i", 0.2386, 0.0637, 0.3462], ["C", "2i", 0.2438, 0.4836, 0.0135], ["C", "2i", 0.2618, 0.534, 0.1399], ["C", "2i", 0.2688, 0.523, 0.7606], ["C", "2i", 0.2848, 0.578, 0.8858], ["C", "2i", 0.3158, 0.6712, 0.1418], ["C", "2i", 0.3407, 0.7186, 0.8911], ["C", "2i", 0.355, 0.7647, 0.0164], ["H", "2i", 0.0301, 0.3884, 0.4773], ["H", "2i", 0.113, 0.9074, 0.2622], ["H", "2i", 0.1355, 0.1844, 0.8834], ["H", "2i", 0.1596, 0.2717, 0.1072], ["H", "2i", 0.1885, 0.9387, 0.6979], ["H", "2i", 0.2093, 0.3487, 0.6583], ["H", "2i", 0.2356, 0.462, 0.2363], ["H", "2i", 0.3314, 0.2347, 0.4377], ["H", "2i", 0.3338, 0.704, 0.2397], ["H", "2i", 0.3777, 0.79, 0.7945], ["H", "2i", 0.4013, 0.8721, 0.0178], ["O", "2i", 0.3098, 0.5241, 0.4658], ["Se", "2i", 0.3328, 0.64, 0.5786], ["Cl", "2i", 0.4498, 0.9536, 0.3199]], "relaxed_in": "r²SCAN+rVV10", "starting_structure": "a measured one from the Crystallography Open Database"}, "ground_state": {"method": "r²SCAN+rVV10", "program": "dft", "energy_above_hull_meV_per_atom": 254, "magnetic_order": "none"}, "notes_on_the_results": {"notes": ["By Löwdin's projections, Cl's p orbital along the axis of Vzz holds 1.28 electrons, and the two across it 1.93 each on average. These counts move charge from anions to cations, so they compare only between sites with like neighbours, and to about 0.03 electron. In our tests such counts followed large changes of a gradient, but not always those of about 10%.", "The remaining notes are on the crystal's structure and ground state.", "Its volume ends 6% smaller than in the measured structure from which it began. The calculation leaves out thermal and zero-point expansion."]}, "run_times": {"this_property": ["r²SCAN+rVV10 single point with electric field gradients (60 atoms, 60 k-points): 25 s on 16 vCPUs (AMD EPYC).", "r²SCAN+rVV10 single point (60 atoms, 60 k-points): 28 s on 16 vCPUs (AMD EPYC).", "Together these used 14 vCPU-minutes."]}}